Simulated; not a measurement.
{"formula": "Sr2Pd3", "space_group": "Cmce", "property": "relaxed structure and formation energy", "method": {"name": "r²SCAN", "program": "dft", "known_error": "On alloys and other crystals with few anions or none in our tests, it missed measured formation enthalpies by 0.05 eV per atom and volumes by 1.5% on average. Its competing phases and elements may have used any of our builds. Put on one zero, their energies agreed within 0.13 meV per atom in nine of ten, but about one magnetic run in fifty ended in another state."}, "notes": ["A learned potential took the relaxation's first steps, and DFT finished it. No distortion of lower symmetry was looked for, except any that an order of spins or orbitals brings, so the crystal may be unstable against one.", "The hull is built from a list of measured and predicted phases of these elements, in the same method. Most of those were relaxed by a learned potential and then loosely by DFT, which in a few left the potential's cell as it was.", "In our tests the cohesive energies of 22 transition metals missed by 0.4 eV per atom on average, and a compound carries its elements' errors in proportion.", "The states at the Fermi level are averaged over about 0.1 eV.", "A label such as Pd1 counts that element's sites, in the structure's order.", "Our list of phases has no other structure of this formula, so none was compared."], "structure": {"cell": {"a": 5.589, "b": 10.085, "c": 8.31}, "sites": [["Sr", "8f", 0, 0.155, 0.4039], ["Pd", "4a", 0, 0, 0], ["Pd", "8e", 0.25, 0.4026, 0.25]], "relaxed_in": "r²SCAN", "before_relaxation": {"source": "a calculated one, made by putting other elements into a structure from the Materials Project or the Crystallography Open Database and relaxing it with the learned potential PET-OMat", "space_group": "Cmce", "cell": {"a": 5.641, "b": 10.309, "c": 8.299}, "sites": [["Sr", "8f", 0, 0.1535, 0.4036], ["Pd", "4a", 0, 0, 0], ["Pd", "8e", 0.25, 0.3999, 0.25]]}}, "values": {"formation_energy_eV_per_atom": -0.645, "energy_above_hull_meV_per_atom": 0, "cohesive_energy_eV_per_atom": 3.82, "band_gap_eV": 0.0, "states_at_fermi_level_per_eV_per_atom": 0.22, "unenhanced_sommerfeld_coefficient_mJ_per_K2_per_mol_of_atoms": 0.52, "density_g_per_cm3": 7.01, "volume_Å3_per_atom": 23.42, "magnetic_order": "none", "dimensions_of_bonding": 3, "is_polar": false, "nearest_neighbours_Å": {"Pd–Pd": 2.69, "Sr–Pd": 3.13}, "neighbours": {"Sr": "10 Pd at 3.13 to 3.70 Å and 5 Sr (1 at 3.51, 2 at 3.75 and 2 at 3.79 Å)", "Pd1": "4 Pd at 2.69 Å and 8 Sr (4 at 3.30, 2 at 3.57 and 2 at 3.70 Å) [icosahedron]", "Pd2": "4 Pd (2 at 2.69 and 2 at 2.79 Å) and 6 Sr (2 at 3.13, 2 at 3.17 and 2 at 3.25 Å)"}, "lowest_mixture_of_other_formulas": [{"formula": "SrPd2", "space_group": "Fd-3m", "share_of_atoms": 0.6, "formation_energy_eV_per_atom": -0.661, "structure_is_from": "the Materials Project"}, {"formula": "SrPd", "space_group": "Cmcm", "share_of_atoms": 0.4, "formation_energy_eV_per_atom": -0.606, "structure_is_from": "the Materials Project"}], "energy_above_that_mixture_meV_per_atom": -6}, "notes_on_the_results": {"notes": ["The formation energy is relative to fcc Sr (ferromagnetic in r²SCAN, unlike the real metal; the moments lower that metal by about 8 meV per Sr atom) and fcc Pd (ferromagnetic in r²SCAN, unlike the real metal; the moments lower that metal by about 10 meV per Pd atom).", "The relaxed crystal is itself among the listed phases, one from OQMD.", "No lower state came from starting with parallel spins.", "Its electrons could fill whole bands, but these overlap the next by at least 1.24 eV."]}, "run_times": {"relaxation_and_ground_state": ["The learned potential PET-MAD, first guess at the structure, which DFT may not use (10 atoms): 9 s on 4 vCPUs (Intel Xeon).", "r²SCAN single point, 5 runs (10 atoms): from 13 s (160 k-points, light settings) to 28 s (400 k-points) on 4 vCPUs (AMD EPYC), summing to 91 s.", "r²SCAN relaxation (10 atoms, 180 k-points, 4 steps): 9 s on 16 vCPUs (AMD EPYC).", "r²SCAN single point with band energies (10 atoms, 192 k-points, bands at 188 k-points): 15 s on 16 vCPUs (AMD EPYC).", "Together these used 13 vCPU-minutes."]}}